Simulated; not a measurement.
{"film": "amorphous AlN", "guest": "Al", "charge": "0", "method": "Plane-wave PAW DFT in our DFT code, at Γ, in fixed periodic cells with one added atom of the guest. Many starts were proposed by a learned potential, and r²SCAN found every structure here, with a cutoff of 330 eV, coarse grids and a held total spin. Energies are single points at those structures, with a free spin and the program's search for lower electronic states, in r²SCAN, r²SCAN+rVV10 and PBEsol at 570 eV, and in HSE06 and DD-PBE0 at 510 eV. (The cutoffs are smooth, and the program's warnings quote their upper ends, 10% higher.) Another method may prefer another site, spin or path than r²SCAN's. DD-PBE0 is PBE0 with 1/ε∞ of exact exchange, here 0.23. A full shell with a wide gap was tested for a magnetic state only in r²SCAN. There is no spin–orbit coupling, and no thermal or zero-point term. A cell's highest filled and lowest empty Kohn–Sham levels are given where they lie at the guest, shifted for its images, which can put them outside the gap.", "cells": "The film is modelled by 6 periodic cells, with no surface, which were chosen from 12 for a low energy and a wide gap. First the learned potential PET-MAD-S 1.6 quenched them from the melt at a median rate of about 100 K/ps, with springs to keep hot anions from pairing. r²SCAN, in an earlier build of our DFT code, then aged each by keeping whichever of over 100 local disturbances lowered it, and r²SCAN+rVV10 relaxed it to zero stress. This record uses 3 of them.", "check_against_measurements": "This film and charge haven't been checked. In the method's main check, which it missed, singly charged ions' barriers in SiO₂ and As₂Se₃ were about a quarter too low. Six looser comparisons were from 56% too low to 31% too high, and four disputed or doubtful measurements were missed by factors of 2 to 9.", "known_errors": "Cells' barriers scatter by a median 21% of their mean. A missed chain leaves a barrier too high, and a missed site too low. Searched twice as hard from another seed, 11 barriers under 2.8 eV moved by a mean of 7% (37% at worst). Higher ones are usually too high: 11 moved by a mean of 12% (39% at worst), mostly downwards. The RPA, at r²SCAN's structures, differed from 113 full shells' barriers by a mean of 4%, and VASP's r²SCAN from 14 barriers by 1%. In cells four times as large, 9 barriers at charge +1 moved by a mean of 1.4%, and 3 other saddles weren't found again. Real films have rarer and deeper traps, and other defects, than a few small cells do.", "film_alone": {"atoms_in_a_cell": {"Al": 54, "N": 54}, "density_g_per_cm3": 3.11, "r²SCAN_permittivity_at_Γ_as_a_median_of_three_cells": {"static": 9.71, "optical": 4.26}, "gap_at_Γ_eV": {"r²SCAN": 2.81, "r²SCAN+rVV10": 2.77, "PBEsol": 2.27, "HSE06": 3.54, "DD-PBE0": 4.12}}, "definitions": "A cell's barrier is the highest top on the lowest chain of hops found that takes the guest from its lowest site to a site at least 10 Å away, and counts from the lowest site. The search, in r²SCAN, pulled the guest from the low sites in many directions, ran elastic bands between some of them, converged the saddles that mattered, and relaxed to both sides of each. The other methods were run only at the first site and r²SCAN's one or two highest tops, so they can miss their own highest. It's that atom's own barrier, with no field and no other defect. The charge is the whole cell's, and the barrier has no correction for its images. The film's strain energy is that of its atoms as they stand, with the guest taken away, over the untouched film. Its lasting change compares the last site with the first, each emptied and relaxed. Two of the film's atoms count as bonded up to 0.33 Å over their covalent radii's sum, unless both are Si, Ge, B or P and they share two or more N, O or C neighbours. A bond is listed as broken or made only if their distance also changes by over 0.5 Å, and a metal's contacts with metals, Si or Ge aren't listed.", "this_charge's_mean_energy_over_the_stablest_at_mid-gap_eV": {"r²SCAN": 0.88, "HSE06": 1.45}, "mean_barrier_eV": {"r²SCAN": 3.52, "r²SCAN+rVV10": 3.5, "PBEsol": 3.29, "HSE06": 3.56, "DD-PBE0": 3.55}, "methods_spread_percent_of_r²SCAN's": 8, "methods_agree_on_the_cells'_order": true, "rates": {"about": "log₁₀ of the rate a second of such a move, from each method's mean barrier, with an assumed prefactor of 10¹³ a second, no field, and the film and the charge unchanged. An error of 0.2 eV is 1.5 powers of ten at 400 °C.", "100 °C": {"r²SCAN": -34.5, "r²SCAN+rVV10": -34.3, "PBEsol": -31.4, "HSE06": -35.1, "DD-PBE0": -34.9, "r²SCAN's_slowest_and_fastest_cells": [-40.8, -28.9]}, "400 °C": {"r²SCAN": -13.4, "r²SCAN+rVV10": -13.2, "PBEsol": -11.6, "HSE06": -13.7, "DD-PBE0": -13.6, "r²SCAN's_slowest_and_fastest_cells": [-16.8, -10.2]}}, "by_cell": {"cell 1": {"search": "6 paths that a learned potential proposed, 451 pulls and 28 bands met 105 sites and 38 converged saddles, in 13,252 force calls, of which the last 5,061 gained little or nothing.", "barrier_eV": {"r²SCAN": 3.1, "r²SCAN+rVV10": 3.07, "PBEsol": 2.85, "HSE06": 3.14, "DD-PBE0": 3.12}, "r²SCAN": {"lowest_site": {"film's_bonds_changed": {"broken": {"Al–N": 4}, "made": {"Al–N": 4}}, "neighbours_Å": "N 1.88, N 1.96, Al 2.54, Al 2.72", "cell's_moment_μB": 1.0, "guest's_Hirshfeld_moment_μB": 0.29, "highest_filled_level": {"over_the_film's_valence_edge_eV": 1.75, "share_on_the_guest": 0.29}, "lowest_empty_level": {"over_the_film's_valence_edge_eV": 3.06, "share_on_the_guest": 0.26}, "film's_strain_energy_eV": 4.4, "atoms_within_3.6_Å_of_the_guest_xyz": "N 1.66 -0.77 0.43; N -1.54 -0.17 1.21; Al 0.00 2.37 -0.92; Al 0.50 -0.68 -2.59; Al 1.61 -0.43 2.22; Al -2.50 -1.30 0.04; N -1.40 -2.84 -0.02; N 0.33 -1.77 2.61; Al 2.11 -2.32 -0.57; N -2.87 -0.49 -1.61; Al -1.27 -0.94 2.96; Al 0.02 -3.10 1.30; Al 3.37 -0.08 0.08; N -1.78 2.51 -1.39; Al -2.19 1.03 -2.41; N 1.07 -2.45 -2.14; Al -2.40 1.18 2.20; N 2.21 1.38 2.33; Al 2.28 2.59 0.80; N 0.61 3.48 0.42"}, "highest_top": {"distance_from_the_lowest_site_Å": 7.1, "film's_bonds_changed_since_then": {"broken": {"Al–N": 7}, "made": {"Al–N": 4}}, "neighbours_Å": "N 1.91, N 1.96, N 1.97, N 2.30, N 2.36", "cell's_moment_μB": 1.0, "film's_strain_energy_eV": 10.51, "atoms_within_3.6_Å_of_the_guest_xyz": "N 0.43 1.04 1.54; N 1.08 1.21 -1.10; N -0.54 -1.77 -0.68; N 1.94 -1.08 0.59; N -2.28 0.50 0.38; Al 0.74 2.41 0.31; Al -2.26 -1.21 -0.50; Al 0.62 -2.48 0.51; Al 2.57 0.18 -0.58; Al 1.97 0.10 2.06; Al -0.78 -0.08 -3.13; N -0.13 -2.41 2.18; N -2.45 -0.43 -2.23; Al -2.29 2.40 0.65; Al -0.74 1.51 2.94; N 0.68 -1.05 -3.18; N -0.81 3.38 0.03"}, "hops": [{"top_eV": 2.78, "neighbours_at_the_top_Å": "N 1.91, N 2.35, Al 2.39, N 2.40, Al 2.45, Al 2.51, Al 2.52", "next_site_eV": 0.92, "neighbours_there_Å": "N 1.79, N 1.90, N 1.95, Al 2.38", "guest_moves_Å": 2.9, "film's_largest_move_Å": 1.3}, {"top_eV": 1.94, "neighbours_at_the_top_Å": "N 1.78, N 1.90, Al 2.35, N 2.41, N 2.47", "next_site_eV": 0.0, "neighbours_there_Å": "N 1.92, N 1.93, N 1.94, Al 2.72", "guest_moves_Å": 1.7, "film's_largest_move_Å": 2.2, "lesser_sites_passed": 1}, {"top_eV": 3.1, "neighbours_at_the_top_Å": "N 1.91, N 1.96, N 1.97, N 2.30, N 2.36", "next_site_eV": 0.22, "neighbours_there_Å": "N 1.82, N 1.88, N 1.89, N 2.04", "guest_moves_Å": 5.7, "film's_largest_move_Å": 2.7, "lesser_sites_passed": 6}, {"top_eV": 2.6, "top_is": "the highest point of a pull or a band, as no saddle converged", "neighbours_at_the_top_Å": "N 1.85, N 1.93, N 1.94, N 2.06", "next_site_eV": 0.0, "neighbours_there_Å": "N 1.82, N 1.89, N 1.91, N 2.05", "guest_moves_Å": 0.0, "film's_largest_move_Å": 0.7}, {"top_eV": 3.05, "neighbours_at_the_top_Å": "N 1.90, N 2.04, N 2.04, Al 2.42, Al 2.73", "next_site_eV": 1.22, "neighbours_there_Å": "N 1.93, N 2.04, N 2.04, Al 2.38, Al 2.61", "guest_moves_Å": 0.2, "film's_largest_move_Å": 2.3}, {"top_eV": 2.74, "neighbours_at_the_top_Å": "N 1.93, N 2.35, N 2.38, Al 2.50, Al 2.54, Al 2.75", "next_site_eV": 2.13, "neighbours_there_Å": "N 1.90, N 2.08, N 2.34, Al 2.51, Al 2.55, Al 2.66", "guest_moves_Å": 2.7, "film's_largest_move_Å": 1.3, "lesser_sites_passed": 1}], "film's_bonds_changed_at_the_end": {"broken": {"Al–N": 5}, "made": {"Al–N": 5}}, "lasting_change_in_the_film_eV": -0.55}}, "cell 2": {"search": "9 paths that a learned potential proposed, 439 pulls and 11 bands met 244 sites and 67 converged saddles, in 18,009 force calls, of which the last 4,267 gained little or nothing.", "barrier_eV": {"r²SCAN": 3.47, "r²SCAN+rVV10": 3.48, "PBEsol": 3.37, "HSE06": 3.51, "DD-PBE0": 3.5}, "r²SCAN": {"lowest_site": {"film's_bonds_changed": {"broken": {"Al–N": 12}, "made": {"Al–N": 11}}, "neighbours_Å": "N 1.81, N 1.82, N 1.90, N 1.91", "guest's_Bader_charge_e": 2.49, "cell's_moment_μB": 1.0, "film's_strain_energy_eV": 7.32, "atoms_within_3.6_Å_of_the_guest_xyz": "N 0.49 -0.68 -1.60; N 1.02 1.44 0.44; N 0.02 -1.32 1.36; N -1.78 0.47 0.50; Al -1.81 -1.35 0.92; Al -0.16 2.55 -0.49; Al 2.54 0.32 0.66; Al -1.29 1.72 1.80; Al -0.55 -2.27 -1.80; Al 0.57 0.73 -2.84; Al 0.80 -0.39 2.89; N -0.55 2.14 -2.17; Al 2.04 -1.78 -1.57; Al 0.60 -3.05 0.95; N -2.20 -2.37 -0.78; N -0.17 1.20 3.18; N 0.85 -3.20 -0.91; N 3.32 -1.05 -0.42; N 2.64 -0.29 2.38"}, "highest_top": {"distance_from_the_lowest_site_Å": 9.9, "film's_bonds_changed_since_then": {"broken": {"Al–N": 6}, "made": {"Al–N": 5}}, "neighbours_Å": "N 1.79, N 1.82, N 1.88, N 2.33", "guest's_Bader_charge_e": 2.47, "cell's_moment_μB": 1.0, "film's_strain_energy_eV": 9.56, "atoms_within_3.6_Å_of_the_guest_xyz": "N 1.00 1.16 -0.94; N -0.09 -0.34 1.79; N -1.08 -0.88 -1.26; N 1.83 -1.44 -0.18; Al 0.23 0.20 -2.34; Al 1.90 -0.99 1.51; Al 2.41 -0.07 -1.22; Al -2.01 -1.94 0.06; Al -1.78 0.43 2.35; Al 1.00 0.97 2.72; Al -0.17 -2.17 2.29; N -1.81 2.34 -1.39; N -0.60 -3.17 0.62; Al 1.07 -3.12 -0.39; N 0.21 2.48 2.22; N 2.71 0.54 1.94; N -2.80 -1.09 1.62; Al 2.17 2.68 -0.93"}, "hops": [{"top_eV": 3.15, "neighbours_at_the_top_Å": "N 1.73, N 1.79, N 1.80, Al 2.38, Al 2.84", "next_site_eV": 2.79, "neighbours_there_Å": "N 1.78, N 1.79, N 1.84, N 1.90, Al 2.33, Al 2.37, Al 2.40", "guest_moves_Å": 1.8, "film's_largest_move_Å": 1.5, "lesser_sites_passed": 3}, {"top_eV": 3.33, "neighbours_at_the_top_Å": "N 1.77, N 1.83, N 1.85, N 2.39, Al 2.55", "next_site_eV": 1.89, "neighbours_there_Å": "N 1.87, N 1.94, N 2.00, N 2.00, Al 2.50", "guest_moves_Å": 2.4, "film's_largest_move_Å": 0.8, "lesser_sites_passed": 4}, {"top_eV": 3.0, "top_is": "the highest point of a pull or a band, as no saddle converged", "neighbours_at_the_top_Å": "N 1.87, N 1.88, N 2.08, N 2.13, Al 2.26", "next_site_eV": 1.09, "neighbours_there_Å": "N 1.80, N 1.81, N 2.00, Al 2.47, Al 2.64", "guest_moves_Å": 3.3, "film's_largest_move_Å": 1.0, "lesser_sites_passed": 3}, {"top_eV": 1.25, "neighbours_at_the_top_Å": "N 1.78, N 1.82, N 1.93, N 2.14, Al 2.49", "next_site_eV": 0.0, "neighbours_there_Å": "N 1.77, N 1.84, N 1.87, N 1.97", "guest_moves_Å": 1.0, "film's_largest_move_Å": 0.9}, {"top_eV": 1.48, "neighbours_at_the_top_Å": "N 1.74, N 1.80, N 1.91", "next_site_eV": 1.26, "neighbours_there_Å": "N 1.79, N 1.91, N 2.06, N 2.08", "guest_moves_Å": 1.8, "film's_largest_move_Å": 0.9}, {"top_eV": 3.47, "neighbours_at_the_top_Å": "N 1.79, N 1.82, N 1.88, N 2.33", "next_site_eV": 2.13, "neighbours_there_Å": "N 1.83, N 1.84, N 1.87, N 1.87", "guest_moves_Å": 1.9, "film's_largest_move_Å": 1.1}], "film's_bonds_changed_at_the_end": {"broken": {"Al–N": 6}, "made": {"Al–N": 4}}, "lasting_change_in_the_film_eV": 0.82}}, "cell 3": {"search": "6 paths that a learned potential proposed, 245 pulls and 10 bands met 153 sites and 35 converged saddles, in 10,981 force calls, of which the last 4,679 gained little or nothing.", "barrier_eV": {"r²SCAN": 3.98, "r²SCAN+rVV10": 3.96, "PBEsol": 3.66, "HSE06": 4.04, "DD-PBE0": 4.02}, "r²SCAN": {"lowest_site": {"film's_bonds_changed": {"broken": {"Al–N": 2}}, "neighbours_Å": "N 1.83, N 1.87, N 1.96, Al 2.52, Al 2.54", "guest's_Bader_charge_e": 1.16, "cell's_moment_μB": 1.0, "guest's_Hirshfeld_moment_μB": 0.13, "highest_filled_level": {"over_the_film's_valence_edge_eV": 2.04, "share_on_the_guest": 0.14}, "film's_strain_energy_eV": 4.85, "atoms_within_3.6_Å_of_the_guest_xyz": "N -0.82 1.15 -1.17; N 0.03 -1.83 -0.36; N -1.50 -0.08 1.26; Al -1.48 -1.86 0.80; Al 1.98 -0.83 1.32; Al 1.40 1.81 1.10; Al -2.18 1.31 0.18; Al -0.42 0.28 2.76; Al -1.15 -1.96 -1.75; Al -0.55 0.78 -2.94; Al 0.02 2.75 -1.47; N 2.98 0.72 0.91; Al 2.85 1.37 -0.91; N 1.66 2.77 -0.67; N 1.15 -0.89 2.98; N -0.05 -1.08 -3.17; Al 1.48 -3.03 -0.50; N -2.78 -1.92 -0.69"}, "highest_top": {"distance_from_the_lowest_site_Å": 3.5, "film's_bonds_changed_since_then": {"broken": {"Al–N": 3}, "made": {"Al–N": 4}}, "neighbours_Å": "N 1.90, N 2.09, N 2.12, Al 2.39, Al 2.41, Al 3.02", "guest's_Bader_charge_e": 1.7, "cell's_moment_μB": 1.0, "guest's_Hirshfeld_moment_μB": 0.25, "highest_filled_level": {"over_the_film's_valence_edge_eV": 2.04, "share_on_the_guest": 0.24}, "film's_strain_energy_eV": 6.42, "atoms_within_3.6_Å_of_the_guest_xyz": "N -0.36 0.34 -1.84; N -0.28 -2.05 -0.34; N 1.63 -0.61 1.22; Al 1.86 1.50 0.09; Al 0.24 -1.93 1.43; Al -1.15 -1.39 -1.87; Al -1.70 1.60 -1.39; Al 1.57 0.46 -2.39; Al -2.32 0.15 1.92; N -2.72 1.26 0.42; N -0.92 -1.26 2.59; N 3.01 0.65 -1.09; Al -0.24 0.23 3.34; Al 2.69 -2.17 0.86"}, "hops": [{"top_eV": 3.37, "neighbours_at_the_top_Å": "N 1.77, N 1.81, N 2.44, Al 2.44, N 2.51, Al 2.53, Al 2.96", "next_site_eV": 1.0, "neighbours_there_Å": "N 1.81, N 1.86, N 1.86, N 2.08", "guest_moves_Å": 2.3, "film's_largest_move_Å": 2.4, "lesser_sites_passed": 2}, {"top_eV": 2.18, "neighbours_at_the_top_Å": "N 1.82, N 1.84, N 1.89, N 2.14", "next_site_eV": 0.93, "neighbours_there_Å": "N 1.83, N 1.85, N 1.88, N 2.02", "guest_moves_Å": 0.1, "film's_largest_move_Å": 1.5, "lesser_sites_passed": 1}, {"top_eV": 3.61, "neighbours_at_the_top_Å": "N 1.88, N 1.98, N 2.00, N 2.03, Al 2.42", "next_site_eV": 2.14, "neighbours_there_Å": "N 2.00, N 2.00, Al 2.53", "guest_moves_Å": 0.9, "film's_largest_move_Å": 3.9, "lesser_sites_passed": 1}, {"top_eV": 3.98, "neighbours_at_the_top_Å": "N 1.90, N 2.09, N 2.12, Al 2.39, Al 2.41, Al 3.02", "next_site_eV": 0.93, "neighbours_there_Å": "N 1.88, N 1.99, N 2.31, Al 2.56, Al 2.96", "guest_moves_Å": 2.4, "film's_largest_move_Å": 2.2, "lesser_sites_passed": 2}, {"top_eV": 3.22, "neighbours_at_the_top_Å": "N 1.84, N 1.99, Al 2.56, Al 2.73", "next_site_eV": 1.89, "neighbours_there_Å": "N 1.80, N 1.83, N 1.98, N 2.44, Al 2.54", "guest_moves_Å": 3.7, "film's_largest_move_Å": 1.4, "lesser_sites_passed": 3}, {"top_eV": 3.87, "neighbours_at_the_top_Å": "N 1.88, N 1.89, N 2.21, N 2.22, Al 2.29, N 2.49", "next_site_eV": 3.27, "neighbours_there_Å": "N 1.91, N 1.91, N 1.95, N 2.02, Al 2.38", "guest_moves_Å": 3.9, "film's_largest_move_Å": 1.0, "lesser_sites_passed": 4}], "film's_bonds_changed_at_the_end": {"broken": {"Al–N": 6}, "made": {"Al–N": 5}}, "lasting_change_in_the_film_eV": 0.19}}}, "doubts": ["Some of these results are doubtful; see the notes after them."], "notes_on_the_results": {"doubts": ["At the highest top in cell 1, in PBEsol, an electron lies in the film, away from the guest.", "At the highest top in cell 1, in r²SCAN, r²SCAN+rVV10, HSE06 and DD-PBE0, much of the spin lies in the film, away from the guest.", "At the highest top in cell 1, the program questions the state or energy in r²SCAN+rVV10, PBEsol, HSE06 and DD-PBE0 (unconfirmed_state).", "In cell 1 the guest leaves the film damaged, so a lower way probably exists, which may be a collective one.", "At the lowest site in cell 2, in r²SCAN, r²SCAN+rVV10, PBEsol, HSE06 and DD-PBE0, an electron lies in the film, away from the guest.", "At the highest top in cell 2, in r²SCAN, r²SCAN+rVV10, PBEsol, HSE06 and DD-PBE0, an electron lies in the film, away from the guest.", "In cell 2 the guest leaves the film damaged, so a lower way probably exists, which may be a collective one.", "At the lowest site in cell 3, the program questions the state or energy in r²SCAN+rVV10, PBEsol, HSE06 and DD-PBE0 (unconfirmed_state)."]}, "run_times": ["further relaxations at one charge, in r²SCAN at the searches' cutoff, in our DFT code, 3 runs (109 atoms): 49 to 66 s each on one H200.", "a stretch of the search for hops, in r²SCAN at the searches' cutoff, in our DFT code, 6 runs (109 atoms): 414 to 1,685 s each on one H200.", "searches for saddles and their ends with a learned potential, and not DFT, 6 runs (109 atoms): 461 to 627 s each on one shared H100.", "saddles from proposed paths, in r²SCAN at the searches' cutoff, in our DFT code, 3 runs (109 atoms): 111 to 198 s each on one H200.", "bands that could complete a lower chain, in r²SCAN at the searches' cutoff, in our DFT code (109 atoms): 17 s on one H100.", "single points in r²SCAN, with the search for lower states, in our DFT code, 12 runs (108 to 109 atoms): 53 to 586 s each on 8 vCPUs (AMD EPYC, Intel Xeon).", "single points in r²SCAN, then r²SCAN+rVV10, then PBEsol, with the search for lower states, in our DFT code, 9 runs (109 atoms): 123 to 378 s each on 8 vCPUs (AMD EPYC).", "single points in HSE06, then DD-PBE0, with the search for lower states, in our DFT code, 9 runs (109 atoms): 16 to 41 s each on one H200.", "relaxations of the film with the guest taken out, in r²SCAN at the searches' cutoff, in our DFT code, 3 runs (108 atoms): 130 to 355 s each on 4 vCPUs (AMD EPYC)."]}